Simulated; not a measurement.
{"formula": "CsMnSbSe3", "space_group": "Cmc2_1", "property": "Mössbauer parameters", "of": {"nucleus": "121Sb"}, "method": {"name": "r²SCAN+rVV10", "program": "dft", "known_error": "In our tests its isomer shifts missed 16 measured ones by 0.5 mm/s on average, and its quadrupole couplings missed 83 measured ones of various elements, three of them Sb's, by 10% in the median."}, "notes": ["The parameters are for atoms at rest. Velocities are for the γ ray of 37.13 keV. The coupling is eQVzz, for the ground level's tabulated quadrupole moment Q of −543 mb (Stone, IAEA, INDC(NDS)-0833, 2021).", "The hyperfine field rests on the calculated magnetic order, leaves out its orbital and dipolar parts, and isn't given as a value. At Sb in Pd₂MnSb it was 15% too large (Phys. Rev. C 13, OSTI 7362589).", "The isomer shift is against InSb, from the density at the nucleus by a straight line that is fitted to the measured shifts of 16 sites. In our tests that line put InSb itself at +0.47 mm/s, and not at zero. How well it ranks similar crystals hasn't been tested.", "Spin–orbit coupling is left out, which can move the gradients at and beside Sb. In our tests it moved some heavy elements' by next to nothing, and Bi's in Bi₂Se₃ by over half.", "The gradients are those of the magnetic state, whose order, uneven filling of the orbitals or slight distortion can give a site a gradient or an asymmetry that the structure's symmetry forbids.", "The remaining notes are on the crystal's structure and ground state.", "Without a U, the gap in r²SCAN+rVV10 of a compound with moments on an open d shell can be several times too narrow.", "r²SCAN+rVV10 can choose the wrong magnetic order, or give one to a crystal that really has none."], "values": {"sites": {"Sb": {"isomer_shift_mm_per_s": -7.39, "quadrupole_coupling_mm_per_s": 1.8, "Vzz_1e21_V_per_m2": -4.11, "asymmetry": 0.25, "Vzz_axis": "at 28° to its shortest bond (to Se)", "contact_hyperfine_field_T": null}}}, "structure": {"cell": {"a": 4.169, "b": 15.728, "c": 11.202}, "sites": [["Cs", "4a", 0, 0.2379, 0], ["Mn", "4a", 0, 0.0442, 0.5007], ["Sb", "4a", 0, 0.4989, 0.2525], ["Se", "4a", 0, 0.1221, 0.6959], ["Se", "4a", 0, 0.1224, 0.3061], ["Se", "4a", 0, 0.4501, 0.4816]], "relaxed_in": "r²SCAN+rVV10", "starting_structure": "a calculated one, made by putting other elements into a structure from the Materials Project or the Crystallography Open Database and relaxing it with the learned potential PET-OMat"}, "ground_state": {"method": "r²SCAN+rVV10", "program": "dft", "energy_above_hull_meV_per_atom": 39, "magnetic_order": "antiferromagnetic"}, "notes_on_the_results": {"notes": ["At Sb the calculation gives a contact hyperfine field of size 0.1 T.", "By Löwdin's projections, Sb's valence shell holds 1.92 s and 2.45 p electrons, of which the p orbital along the axis of Vzz holds 0.82 electrons, and the two across it 0.82 each on average. These counts move charge from anions to cations, so they compare only between sites with like neighbours, and to about 0.03 electron. In our tests an imbalance of under 0.2 electron followed the gradient poorly. In a few test crystals an s electron was worth about −19 mm/s of shift, and a p electron +1."]}, "run_times": {"this_property": ["r²SCAN+rVV10 single point with electric field gradients (24 atoms, 60 k-points, spin-polarised): 3.3 min on 16 vCPUs (Intel Xeon).", "r²SCAN+rVV10 single point (24 atoms, 60 k-points, spin-polarised): 2.0 min on 16 vCPUs (Intel Xeon).", "Together these used 85 vCPU-minutes."]}}